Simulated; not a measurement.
{"formula": "AgVWO6", "space_group": "P-31c", "property": "phonon spectrum", "method": {"name": "harmonic phonons by finite displacements in r²SCAN", "program": "Our DFT code for the forces and phonopy 4.13 for the interpolation, with our own scripts for the force constants and sums", "known_error": "In our tests of r²SCAN, 11 of 136 crystals with a measured structure had an imaginary mode, and in 7 crystals whose lowest mode was at 20i to 73i cm⁻¹, VASP's lay within 9 cm⁻¹ of it."}, "notes": ["The force constants are from frozen waves at 4 distinct wavevectors, on a superlattice that is at least 10 Å across.", "The LO–TO splitting is from Born charges and ε∞ found by perturbation theory in our DFT code with r²SCAN.", "The zone's boundary is listed only where a wave doubles the cell.", "The dispersion's lines are in the reciprocal axes of the conventional cell, and run from Γ up to the wave that doubles the primitive cell. A point with * is interpolated, which is least sure for the lowest branches, and can make a real mode imaginary. At ζ = 0 the longitudinal modes have their shift for that direction.", "A negative frequency is an imaginary one.", "The values leave out spin–orbit coupling.", "The remaining notes are on the crystal's structure and ground state.", "r²SCAN puts Cu's and Ag's filled d levels too high, so such a compound's gap is typically 0.8 to 1.5 eV too narrow, and can close."], "caution": "Some of these results are doubtful; see the notes after them.", "values": {"has_imaginary_modes": true, "most_imaginary_frequency_cm-1": -199, "most_imaginary_at": "Γ", "highest_frequency_cm-1": 799, "optical_frequencies_at_gamma_cm-1": [-199, -197, 44, 44, 83, 90, 90, 105, 108, 112, 112, 161, 161, 165, 165, 175, 175, 193, 193, 241, 251, 258, 267, 294, 294, 297, 297, 412, 412, 420, 420, 457, 457, 459, 465, 475, 475, 571, 571, 586, 586, 597, 662, 666, 666, 666, 669, 680, 680, 797, 797], "frequencies_at_zone_boundary_cm-1": {"A": [-196, -196, 27, 27, 27, 27, 54, 54, 103, 103, 103, 103, 114, 114, 165, 165, 165, 165, 182, 182, 182, 182, 249, 249, 263, 263, 295, 295, 295, 295, 416, 416, 416, 416, 466, 466, 466, 466, 468, 468, 578, 578, 578, 578, 654, 654, 669, 669, 674, 674, 674, 674, 797, 797], "M": [-161, -157, -112, -104, 57, 79, 83, 91, 92, 93, 97, 103, 105, 137, 139, 153, 161, 169, 205, 207, 226, 247, 267, 282, 289, 291, 307, 316, 371, 376, 380, 385, 446, 455, 456, 460, 480, 490, 538, 553, 559, 567, 604, 627, 639, 651, 654, 665, 677, 689, 703, 703, 782, 785], "L": [-159, -159, -108, -108, 63, 63, 92, 92, 94, 94, 100, 100, 115, 115, 154, 154, 159, 159, 207, 207, 236, 236, 273, 273, 291, 291, 311, 311, 376, 376, 381, 381, 447, 447, 462, 462, 485, 485, 540, 540, 570, 570, 607, 607, 651, 651, 662, 662, 682, 682, 702, 702, 783, 783]}, "dispersion_cm-1": {"(ζ, 0, 0)": {"ζ = 0": [-199, -197, 0, 0, 0, 44, 44, 83, 90, 91, 105, 108, 112, 112, 161, 165, 165, 169, 175, 193, 193, 241, 251, 258, 267, 279, 294, 297, 297, 378, 412, 420, 420, 457, 457, 459, 465, 475, 475, 571, 571, 578, 586, 597, 649, 662, 666, 667, 667, 669, 680, 690, 797, 797], "ζ = 1/4*": [-191, -188, -37, -34, 43, 67, 73, 90, 93, 94, 106, 109, 110, 126, 140, 143, 164, 184, 191, 207, 239, 250, 258, 261, 281, 283, 304, 307, 367, 374, 394, 404, 442, 454, 455, 465, 477, 487, 494, 557, 565, 573, 581, 598, 645, 645, 661, 672, 678, 682, 684, 697, 792, 799], "ζ = 1/2": [-161, -157, -112, -104, 57, 79, 83, 91, 92, 93, 97, 103, 105, 137, 139, 153, 161, 169, 205, 207, 226, 247, 267, 282, 289, 291, 307, 316, 371, 376, 380, 385, 446, 455, 456, 460, 480, 490, 538, 553, 559, 567, 604, 627, 639, 651, 654, 665, 677, 689, 703, 703, 782, 785]}, "(ζ, ζ, 0)": {"ζ = 0": [-199, -197, 0, 0, 0, 44, 44, 83, 90, 91, 105, 108, 112, 112, 161, 165, 165, 169, 175, 193, 193, 241, 251, 258, 267, 279, 294, 297, 297, 378, 412, 420, 420, 457, 457, 459, 465, 475, 475, 571, 571, 578, 586, 597, 649, 662, 666, 667, 667, 669, 680, 690, 797, 797], "ζ = 1/3*": [-98, -98, -47, -47, 19, 47, 84, 84, 98, 99, 112, 112, 165, 165, 175, 175, 180, 184, 184, 193, 240, 240, 256, 256, 270, 270, 317, 322, 342, 350, 372, 382, 444, 444, 453, 460, 477, 477, 530, 530, 582, 592, 606, 606, 641, 641, 663, 663, 685, 695, 711, 711, 780, 780], "ζ = 1/2": [-161, -157, -112, -104, 57, 79, 83, 91, 92, 93, 97, 103, 105, 137, 139, 153, 161, 169, 205, 207, 226, 247, 267, 282, 289, 291, 307, 316, 371, 376, 380, 385, 446, 455, 456, 460, 480, 490, 538, 553, 559, 567, 604, 627, 639, 651, 654, 665, 677, 689, 703, 703, 782, 785]}, "(0, 0, ζ)": {"ζ = 0": [-197, -196, 0, 0, 0, 44, 44, 83, 90, 90, 108, 112, 112, 114, 161, 161, 165, 165, 175, 175, 193, 193, 248, 251, 258, 267, 294, 294, 297, 297, 412, 412, 420, 420, 457, 457, 465, 470, 475, 475, 571, 571, 586, 586, 648, 662, 666, 667, 667, 669, 680, 680, 797, 797], "ζ = 1/4*": [-197, -196, 14, 14, 28, 39, 39, 74, 95, 95, 110, 110, 111, 114, 162, 162, 165, 165, 176, 176, 189, 189, 249, 250, 260, 266, 294, 294, 296, 296, 413, 413, 419, 419, 459, 459, 466, 470, 472, 472, 573, 573, 583, 583, 650, 659, 668, 669, 669, 669, 678, 678, 797, 797], "ζ = 1/2": [-196, -196, 27, 27, 27, 27, 54, 54, 103, 103, 103, 103, 114, 114, 165, 165, 165, 165, 182, 182, 182, 182, 249, 249, 263, 263, 295, 295, 295, 295, 416, 416, 416, 416, 466, 466, 466, 466, 468, 468, 578, 578, 578, 578, 654, 654, 669, 669, 674, 674, 674, 674, 797, 797]}}, "density_of_states": {"bin_width_cm-1": 40, "percent_of_modes": [1, 4, 12, 5, 6, 5, 7, 5, 2, 6, 1, 9, 2, 3, 6, 3, 8, 6, 0, 4], "percent_imaginary": 6.7}, "mean_frequency_cm-1": null, "zero_point_energy_meV_per_atom": null, "vibrational_entropy_J_per_K_mol_atoms": null, "isochoric_heat_capacity_J_per_K_mol_atoms": null}, "structure": {"cell": {"a": 5.041, "c": 9.904}, "sites": [["Ag", "2b", 0, 0, 0], ["V", "2c", "1/3", "2/3", 0.25], ["W", "2d", "2/3", "1/3", 0.25], ["O", "12i", 0.0057, 0.3834, 0.1431]], "relaxed_in": "r²SCAN", "starting_structure": "a calculated one from the Alexandria database"}, "ground_state": {"method": "r²SCAN", "program": "our DFT code", "energy_above_hull_meV_per_atom": 94, "magnetic_order": "none"}, "notes_on_the_results": {"notes": ["There are imaginary modes at 4 of the 4 wavevectors that were calculated. The lowest calculated mode is 199i cm⁻¹ at Γ. It has 62% of its kinetic energy on V and 34% on W, and moves the atoms mostly along c. V moves furthest. So the crystal would distort at 0 K, unless zero-point motion prevents it. Heat can make such a structure stable, which harmonic phonons can't show.", "The optical frequencies at Γ are without the shift of the longitudinal modes, which takes none above the highest.", "The sums over the modes don't count as values, since they need every mode to be real. With every imaginary mode, which is 6.7% of all, taken as a real one of the same size, the sums over the zone give a mean frequency of 356 cm⁻¹, a zero-point energy of 66.2 meV per atom, and at 298 K an entropy of 22.0 and a heat capacity of 18.9 J/(K·mol of atoms). The lowest gap in the spectrum runs from 711 to 779 cm⁻¹."]}, "run_times": {"this_property": ["Our DFT code, r²SCAN single point, 48 runs: from 14 s (18 atoms, 384 k-points) to 3.2 min (36 atoms, 192 k-points) on 16 vCPUs, summing to 64 min.", "Our DFT code, r²SCAN DFPT permittivity and Born charges with their ground state (18 atoms, 144 k-points, further k-points of its own for the field's response): 60 s on 16 vCPUs (Intel Xeon).", "phonopy, phonon spectrum and thermal properties from given force constants (18 atoms): 6 s on 4 vCPUs (AMD EPYC).", "phonopy, phonon density of states from given force constants (18 atoms): 4 s on 4 vCPUs (AMD EPYC).", "phonopy, phonon dispersion from given force constants (18 atoms): 1 s on 4 vCPUs (Intel Xeon).", "Together these used 17 vCPU-hours."]}}